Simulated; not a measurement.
{"step": "Mo((CH3)3CN)(N(CH3)2)2* → Mo(N(CH3)2)2* + (CH3)3CN*", "face": "Mo₃Si(110)", "about": "Part of a network of reactions for the thermal atomic layer deposition of Mo3Si on itself. The slab was cut from the crystal at rev-vdW-DF2's lattice (a = 4.891 Å), and is 6.7 Å thick, with its lowest 44% of atoms held and Si outermost. In rev-vdW-DF2 it had the lowest surface energy of 15 endings of 5 low-index faces that aren't polar, each in its smallest cell, at chemical potentials midway between those of the film's equilibria with its two neighbouring solids. In rev-vdW-DF2's tests of this slab with Cl, CO and an adatom, a finer k-mesh than the energies' moved an energy of adsorption by up to 0.008 eV (0.5%), a wider cell (where the site was the same) by 0.005 eV (0.3%), and more held layers by 0.05 eV (3.1%), where the percentages are of those energies' mean size.", "method": "Plane-wave PAW DFT in our DFT code. rev-vdW-DF2 made the structures and vibrations, from starts that learned potentials proposed, and r²SCAN+rVV10, optB88-vdW and RPBE are single points on those structures. optB88-vdW is close kin to rev-vdW-DF2, so their agreement shows little, and RPBE has no dispersion, so it binds large fragments too weakly. A star marks what is adsorbed. Each fragment is alone in its cell on a clean face, where a film that grows is crowded and rough. Energies are electronic, with no zero-point energy unless they say so. The slab is Mo72Si36, with its lowest 48 atoms held, in a cell of 2.03 nm² by 25 Å, with a dipole correction. Its k-mesh is 2×2 shifted for structures and 2×2 shifted for energies, which are extrapolated from a Gaussian smearing of 0.2 eV. Each energy had a search for lower electronic states. rev-vdW-DF2's also tested for a magnet, and the other methods have spin only where it found one. Wavenumbers are with the slab held still, so by the reduced mass the stretch of a bond to one of its atoms is too low, by up to about half where that atom is much the lighter. Reactants and products are each at their lowest found, and apart, from runs that aren't among those timed here. Atoms count as bonded within 1.22 times the sum of their covalent radii plus 0.1 Å, and hollows of different stacking aren't told apart.", "search": "The learned potential PET-MAD began 18 scans and 40 guesses with the bonds half made, and refined the lowest, which it also tried at 24 other places. Another learned potential climbed from 32 copies of the lowest tops. DFT tried 4 of the lowest paths, and a lower one may exist. Moves between sites and conformers are taken to be faster than the step. One calculator jumped between all these structures, which is the likely cause of any warning on its trajectory's energy.", "known_errors": ["Against 15 barriers of small molecules on Ru, Rh, Ir and NiAl, derived from measurements (three are those of functionals that match molecular beams, one of them RPBE), the mean absolute error was 0.41 eV (46% of the mean size) in rev-vdW-DF2, 0.50 (55%) in r²SCAN+rVV10, 0.35 (39%) in optB88-vdW and 0.16 (18%) in RPBE. On average rev-vdW-DF2 put the 7 from the gas 0.56 eV (77%) too low, the 5 splittings on the surface 0.29 eV (31%) too low and the 3 recombinations 0.28 eV (22%) too high. In rev-vdW-DF2, 29 differences between them of over 0.2 eV (0.87 on average) were 58% off, and 86% had the right sign. So rev-vdW-DF2 missed our pass mark (0.2 eV and 25%, with differences under 50% off and 85% right in sign). RPBE met it. Trends between faces are barely tested. No measured case had a halogen, a precursor or a large ligand, or was on Mo or a silicide.", "In all 26 whole reactions that were checked against tabulated enthalpies (of metal halides, carbonyls and RuO₄), all four methods put the way from the gaseous precursor to the film too far uphill, by a mean 1.6 to 1.9 eV a molecule (47% to 57% of the mean size). Their spread doesn't show this error, and how it's shared among the steps is unknown.", "A random 162 steps were searched again on PET-MAD alone, about three times as hard and from another seed. In rev-vdW-DF2 its top was over 0.1 eV lower (about 14% of a typical barrier) in 24, and that much higher in 11. Only 10 of the lower ones were converged saddles that lead to the products, and those were at most 0.5 eV lower.", "As a test of the program alone, VASP made r²SCAN+rVV10 single points on the same structures for 1099 steps of smaller fragments without spin. Its barriers differed from our DFT code's by a mean 0.004 eV (0.6% of their mean size), and by at most 0.03."], "outcome": "The top is a saddle that was converged on DFT's forces, with a negative curvature along its mode. DFT relaxations from its two sides gave the structures before and after it. Those could stop at 0.05 eV/Å, so either may be a shelf and no true minimum.", "top_above_the_reactants_eV": {"rev-vdW-DF2": 0.79, "r²SCAN+rVV10": 0.8, "optB88-vdW": 0.85, "RPBE": 1.34, "range": "0.55 eV, 58% of their mean size (0.06 eV without RPBE)"}, "reaction_energy_eV": {"rev-vdW-DF2": -0.66, "r²SCAN+rVV10": -0.61, "optB88-vdW": -0.59, "RPBE": -0.4, "range": "0.26 eV, 46% of their mean size (0.07 eV without RPBE)", "signs": "agree"}, "rates": {"about": "By transition-state theory, at kT/h over the highest in free energy of the top and the two sides, with no tunnelling, diffusion or count of equivalent paths. Where two fragments meet, a constant is per site, and is to be multiplied by both coverages. The adsorbate's atoms vibrate harmonically on a rigid slab, with imaginary modes and those under 50 cm⁻¹ raised to that, which understates the entropy of what is loosely bound.", "°C": [200, 300, 400], "forward": {"rev-vdW-DF2_zero_point_change_to_the_top_eV": -0.06, "rev-vdW-DF2_prefactor_over_the_top_at_300_°C_per_s": "3.7e+12", "log10_rate_constant_per_s": {"rev-vdW-DF2": [4.7, 6.1, 7.1], "r²SCAN+rVV10": [4.6, 6.1, 7.1], "optB88-vdW": [4.1, 5.6, 6.7], "RPBE": [-1.1, 1.3, 3.0], "range": [5.8, 4.8, 4.1], "range_without_RPBE": [0.6, 0.5, 0.4]}}, "backward": {"rev-vdW-DF2_zero_point_change_to_the_top_eV": 0.0, "rev-vdW-DF2_prefactor_over_the_top_at_300_°C_per_s": "2.6e+12", "log10_rate_constant_per_s": {"rev-vdW-DF2": [-3.1, -0.4, 1.5], "r²SCAN+rVV10": [-2.6, 0.0, 1.9], "optB88-vdW": [-2.9, -0.2, 1.7], "RPBE": [-6.1, -2.9, -0.6], "range": [3.5, 2.9, 2.5], "range_without_RPBE": [0.5, 0.4, 0.4]}}}, "in_rev-vdW-DF2": {"apart": {"Mo((CH3)3CN)(N(CH3)2)2*": "Mo to 3 Mo and 3 Si; N to 1 Si (×2)", "Mo(N(CH3)2)2*": "Mo to 3 Mo and 3 Si; N to 1 Si (×2)", "(CH3)3CN*": "N to 2 Mo and 1 Si"}, "along_the_path": {"before": {"eV_against_the_top_on_the_structures_mesh": -0.62, "parting_Mo1–N15_Å": 2.03, "bonded": "Mo to 3 Mo and 3 Si; N to 1 Mo and 1 Si; N to 1 Si (×2)"}, "top": {"eV_against_the_top_on_the_structures_mesh": 0.0, "parting_Mo1–N15_Å": 2.5, "bonded": "Mo to 3 Mo and 3 Si; N to 2 Mo and 1 Si; N to 1 Si (×2)"}, "after": {"eV_against_the_top_on_the_structures_mesh": -0.28, "parting_Mo1–N15_Å": 3.36, "bonded": "Mo to 3 Mo and 2 Si; N to 2 Mo and 1 Si; N to 1 Si (×2)"}}, "at_the_top": {"bonds_to_the_slab_Å": {"Mo1–Mo(s)": [2.39, 2.69, 2.9], "Mo1–Si(s)": [2.67, 2.73, 2.91], "N15–Si(s)": [1.78], "N15–Mo(s)": [2.34, 2.53], "N20–Si(s)": [1.88], "N29–Si(s)": [1.87]}, "own_bonds_Å": {"C2–C6": 1.53, "C6–C7": 1.53, "C6–C11": 1.53, "Mo1–N15": 2.5, "C6–N15": 1.51, "Mo1–N20": 2.33, "C16–N20": 1.47, "N20–C21": 1.48, "Mo1–N29": 2.37, "C25–N29": 1.48, "N29–C30": 1.47}, "bader_charge_e": -1.94, "bader_charges_e": {"Mo1": 0.67, "C2": 0.02, "C6": 0.34, "C7": 0.0, "C11": -0.0, "N15": -1.52, "C16": 0.31, "N20": -1.34, "C21": 0.28, "C25": 0.29, "N29": -1.33, "C30": 0.3}, "work_function_eV": {"clean": 4.7, "with_it": 3.74}, "d_band_centre_of_the_bonded_atoms_when_clean_eV": -0.34, "largest_move_of_a_slab_atom_Å": 0.21, "wavenumbers_cm-1": "125i 59 62 69 85 100 104 111 139 164 183 192 199 209 231 244 251 261 267 275 283 285 289 301 308 334 343 379 398 422 449 477 479 487 576 769 884 890 891 896 902 923 1000 1007 1009 1011 1067 1073 1097 1107 1121 1128 1142 1193 1194 1197 1206 1331 1343 1367 1370 1376 1397 1401 1407 1413 1415 1419 1426 1430 1433 1436 1437 1442 1445 1449 1451 1460 2876 2890 2896 2897 2921 2926 2935 2938 2951 2952 2959 2969 2986 2987 2994 3009 3012 3014 3023 3026 3028", "structure_Å": "Mo1 0.00 0.00 0.93; C2 2.89 2.47 2.96; H3 3.03 2.69 4.03; H4 3.32 1.48 2.75; H5 3.47 3.22 2.39; C6 1.41 2.55 2.60; C7 0.90 3.96 2.89; H8 1.46 4.72 2.32; H9 -0.17 4.06 2.62; H10 1.00 4.18 3.96; C11 0.60 1.58 3.48; H12 -0.48 1.75 3.32; H13 0.84 0.53 3.26; H14 0.81 1.75 4.54; N15 1.19 2.18 1.15; C16 -2.35 -1.47 2.85; H17 -1.84 -1.30 3.81; H18 -2.02 -2.42 2.42; H19 -3.44 -1.55 3.04; N20 -2.08 -0.36 1.93; C21 -2.76 0.85 2.43; H22 -2.45 1.07 3.46; H23 -3.86 0.71 2.43; H24 -2.52 1.73 1.80; C25 2.36 -1.38 2.84; H26 3.06 -2.23 2.93; H27 1.99 -1.13 3.86; H28 2.90 -0.53 2.43; N29 1.22 -1.74 1.97; C30 0.59 -2.95 2.52; H31 -0.21 -3.29 1.84; H32 0.17 -2.74 3.51; H33 1.33 -3.76 2.61; Mo(s) -0.36 -1.29 -1.41; Mo(s) -1.23 1.03 -1.49; Mo(s) 1.71 0.71 -0.59; Si(s) -0.06 2.77 0.04; Si(s) 1.76 -1.87 0.18; Si(s) -2.51 -0.74 0.14; Mo(s) 2.56 3.53 -0.50"}}, "notes": ["Whatever has over nine atoms other than H is in a wider cell than the rest. Each energy is taken against its own cell's clean slab."], "run_times": ["a search for a fragment's poses with the learned potential PET-MAD (141 atoms): 613 s on 16 vCPUs (AMD EPYC).", "a search for a step's saddles with the learned potential PET-MAD (141 atoms): 1,648 s on 16 vCPUs (Intel Xeon).", "rev-vdW-DF2 search for a saddle and its ends in our DFT code, with the learned potential PET-MAD choosing the steps, 2 runs (141 atoms): 1,467 to 2,185 s each on 16 vCPUs (AMD EPYC, Intel Xeon).", "rev-vdW-DF2 relaxation of a slab in our DFT code (108 atoms): 55 s on 16 vCPUs (AMD EPYC).", "rev-vdW-DF2 single point on a slab in our DFT code, with a search for lower electronic states, 3 runs (108 to 141 atoms): 33 to 1,330 s each on 16 vCPUs (AMD EPYC, Intel Xeon).", "r²SCAN+rVV10 single point on a slab in our DFT code, with a search for lower electronic states, 2 runs (108 to 141 atoms): 122 to 233 s each on 16 vCPUs (AMD EPYC).", "optB88-vdW single point on a slab in our DFT code, with a search for lower electronic states, 2 runs (108 to 141 atoms): 48 to 295 s each on 16 vCPUs (AMD EPYC, Intel Xeon).", "RPBE single point on a slab in our DFT code, with a search for lower electronic states, 2 runs (108 to 141 atoms): 31 to 55 s each on 16 vCPUs (AMD EPYC).", "searches for saddles and their ends with a learned potential, and not DFT (141 atoms): 33 s on one shared H100.", "rev-vdW-DF2 force constants of an adsorbate by finite differences in our DFT code, 6 runs (141 atoms): 1,113 to 4,157 s each on 16 vCPUs (AMD EPYC, Intel Xeon)."]}